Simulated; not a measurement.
{"material": "amorphous HfAl₂O₅", "defect": "Ti in place of Hf", "method": "These results are calculated by density functional theory, in the hybrid HSE06 unless a key names another functional. The film is modelled by 6 periodic cells, with no surface, which were chosen from 8 for a low energy and a wide gap. First the learned potential PET-MAD-S 1.6 quenched them from the melt at about 70 K/ps, with springs to keep hot anions from pairing. r²SCAN then aged each by keeping whichever of over 100 local disturbances lowered it, and r²SCAN+rVV10 relaxed it to zero stress. Plain r²SCAN then relaxed its atoms once more. Each site is a random Hf atom of a cell. The film only relaxes about the defect, and isn't melted or annealed with it, so an impurity that was there during growth may be bonded otherwise. Our plane-wave PAW DFT code relaxed each charge at fixed volume and spin, first in r²SCAN (500 eV) from distorted starts and from the neighbouring charges' structures, and then in HSE06 (450 eV) from the best of those, at the k-point (¼, ¼, ¼), with Γ too for the band edges. Spin–orbit coupling and zero-point motion are left out. Charged cells have Kumagai and Oba's correction, and vertical levels that of Gake et al., both in our own code, with the film's dielectric constants from perturbation theory in r²SCAN, at Γ in one to three of its cells.", "known_error": "In our tests, mostly on vacancies, H and main-group guests in oxides and nitrides, a site's thermodynamic level in HSE06 moved by 0.05 eV in VASP at the same structures (root mean square), by 0.2 in a cell four times as large, and by 0.2 with 60% more starts, which moved a mean of six sites by 0.1. Most hardly moved, and a few by 1 eV or more. Those starts moved HSE06's vertical levels by 0.4 eV, and formation energies in both HSE06 and r²SCAN by 0.2, apart from two sites in Si₃N₄. Where we compared them, HSE06's gaps of such cells lay from about 1.5 eV under measured ones (SiO₂ and AlN) to about 1 over (Nb₂O₅), so whether a level near an edge is in a real film's gap isn't settled.", "check_against_measurements": "In HSE06, eleven vertical levels in amorphous oxides were 0.9 eV from measured absorption, photoemission and detrapping energies (root mean square), which misses our bar of 0.6, though an absorption also has the attraction that these leave out. The error in a change was 1.2 eV, against 2.1 for predicting none. HSE06's thermodynamic levels in two silicate glasses failed against redox potentials in melts: under 80% of pairs were in order, and changes were worse than predicting none. A melt compensates each charge and these cells don't, and the errors follow the defect's charge, by about 1 eV for each unit.", "definitions": "A level is the Fermi level at which two relaxed charges are equal in energy, whatever barrier lies between them. A vertical level keeps the atoms of its first charge, and has no attraction between electron and hole. Each method's edges are its own highest filled and lowest empty levels of the same cell with nothing added. They can be tail states, and they and the film's own traps can lie on the miscoordinated atoms that a fast quench leaves. U is the level at which a charge gains an electron less that at which it loses one. It is given only at sites where every carrier is on or beside the defect, and the spin on the Ti changes in both steps with no bond between anions made or broken, so its mean needn't be the difference of the mean levels. A carrier counts as spread if under about half of it lies in a sphere of 15 atoms' volume. So small a cell can't hold a shallow, hydrogen-like state. A state with no unpaired electron is spin-restricted. Each method has its own state of each charge, which is the lowest that it found, except that one with a spread carrier has to be 0.7 eV lower to count, and one with a carrier trapped elsewhere 0.5 eV. Charges that weren't tried can be lower, as the film itself can trap further carriers. A bond is any contact within 0.45 Å of the covalent radii's sum that no third atom bridges at over 80°. Formation energies have the Fermi level at the method's own valence edge, and exchange atoms with ω-Ti and hcp Hf. They leave out what the glass itself gained, where undoing the defect shows a gain. If the Ti held all the change, its formal valence would be the charge plus 4. An atom's spin or share is that in its Voronoi cell.", "charges_tried": ["+1", "0", "−1", "−2"], "site": "6 of 6", "place_angstrom": [10.33, 0.57, 7.71], "bonds_of_the_Hf_that_was_there_in_r2scan": "O at 2.03, O at 2.04, O at 2.06, O at 2.06, O at 2.10, O at 2.14 Å", "the_host_cells_atoms_by_number_of_bonds_in_r2scan": {"Al": {"4": 12, "5": 16}, "Hf": {"5": 1, "6": 6, "7": 6, "8": 1}, "O": {"2": 1, "3": 59, "4": 10}}, "structure_before_relaxing_made_from_the_r2scan_host": {"lattice_angstrom": [[10.791, 0.1, -0.042], [0.098, 10.955, 0.252], [-0.041, 0.252, 10.757]], "positions_angstrom": {"Al1": [6.26, 1.24, 0.0], "Al2": [2.2, 8.17, 2.0], "Al3": [8.25, 2.68, 8.55], "Al4": [1.73, 4.39, 8.65], "Al5": [5.03, 7.85, 1.93], "Al6": [6.22, 3.87, 6.17], "Al7": [8.32, 8.06, 10.44], "Al8": [5.21, 2.36, 2.54], "Al9": [2.79, 6.66, 9.93], "Al10": [5.79, 10.55, 2.61], "Al11": [7.37, 8.32, 4.0], "Al12": [9.44, 3.88, 0.47], "Al13": [7.8, 1.38, 5.52], "Al14": [8.97, 5.98, 2.09], "Al15": [10.79, 7.15, 8.44], "Al16": [3.87, 10.4, 11.01], "Al17": [1.21, 5.73, 1.28], "Al18": [8.58, 11.52, 2.58], "Al19": [5.78, 8.23, 9.68], "Al20": [8.44, 5.61, 4.8], "Al21": [10.71, 4.69, 6.47], "Al22": [3.26, 4.06, 3.18], "Al23": [4.01, 8.1, 4.74], "Al24": [6.09, 8.08, 6.47], "Al25": [4.8, 5.66, 8.22], "Al26": [1.66, 9.48, 9.8], "Al27": [0.92, 7.46, 5.62], "Al28": [5.47, 5.59, 3.84], "Hf29": [10.23, 8.89, 2.64], "Hf30": [9.37, 9.44, 5.95], "Hf31": [7.17, 10.64, 8.34], "Hf32": [10.05, 2.88, 3.55], "Hf33": [2.32, 0.38, 2.7], "Hf34": [3.43, 1.25, 8.37], "Hf35": [2.83, 5.14, 5.9], "Hf36": [5.97, 4.76, 0.58], "Hf37": [10.67, 1.09, 0.13], "Hf38": [4.91, 0.54, 5.57], "Hf39": [1.71, 1.91, 5.59], "Hf40": [2.41, 3.09, 0.57], "Hf41": [7.77, 5.65, 8.47], "O42": [0.86, 5.72, 5.5], "O43": [2.72, 6.77, 0.94], "O44": [7.21, 1.45, 9.35], "O45": [5.57, 7.2, 4.8], "O46": [9.09, 5.53, 6.43], "O47": [10.81, 8.14, 6.98], "O48": [5.6, 0.9, 3.52], "O49": [2.68, 7.49, 5.71], "O50": [5.9, 4.79, 9.34], "O51": [7.29, 10.73, 6.12], "O52": [8.58, 4.13, 9.64], "O53": [1.34, 9.62, 2.91], "O54": [8.56, 1.6, 7.09], "O55": [5.67, 6.25, 2.12], "O56": [6.11, 2.66, 1.03], "O57": [10.48, 11.08, 5.95], "O58": [9.45, 4.78, 3.56], "O59": [13.15, 9.38, 0.61], "O60": [-0.23, 8.3, 4.61], "O61": [5.24, 0.49, 7.6], "O62": [3.12, 10.33, 9.27], "O63": [6.23, 6.52, 7.42], "O64": [3.43, 2.3, 2.33], "O65": [1.74, 5.21, 10.32], "O66": [4.63, 0.95, 10.21], "O67": [6.18, 8.89, 2.85], "O68": [10.48, 3.11, 5.49], "O69": [4.88, 9.38, 5.66], "O70": [2.99, 0.43, 4.6], "O71": [7.94, 4.74, 1.31], "O72": [0.72, 7.22, 2.28], "O73": [6.04, 8.93, 8.05], "O74": [3.65, 8.19, 3.02], "O75": [0.9, 1.64, 3.52], "O76": [6.84, 4.92, 4.86], "O77": [8.54, 1.55, 3.9], "O78": [2.66, 2.94, 9.29], "O79": [6.27, 2.23, 5.59], "O80": [9.27, 2.2, 1.54], "O81": [0.21, 5.32, 8.19], "O82": [8.55, 9.76, 3.69], "O83": [9.18, 7.19, 9.13], "O84": [7.08, 11.22, 1.61], "O85": [5.12, 3.91, 3.25], "O86": [10.29, 5.37, 1.04], "O87": [3.62, 1.88, 6.47], "O88": [7.38, 3.86, 7.48], "O89": [9.89, 10.69, 1.68], "O90": [5.02, 8.71, 0.38], "O91": [1.57, 3.71, 6.96], "O92": [3.66, 5.63, 4.08], "O93": [1.4, 7.78, 9.37], "O94": [8.26, 6.88, 3.54], "O95": [2.59, 3.49, 4.71], "O96": [9.1, 9.95, 7.92], "O97": [0.3, 10.55, 9.79], "O98": [7.71, 8.2, 5.74], "O99": [4.42, 7.06, 9.39], "O100": [9.05, 7.74, 1.29], "O101": [0.27, 3.23, 10.95], "O102": [1.8, 1.01, 0.75], "O103": [1.81, 4.34, 2.19], "O104": [6.94, 6.92, 10.24], "O105": [2.96, 5.63, 8.12], "O106": [7.37, 9.47, 10.03], "O107": [9.83, 1.94, 9.12], "O108": [1.49, 0.99, 7.46], "O109": [4.17, 10.64, 2.01], "O110": [4.07, 4.28, 0.65], "O111": [4.7, 4.6, 6.67], "Ti112": [10.33, 0.57, 7.71]}}, "gap_in_hse06_ev": 5.51, "gap_in_r2scan_ev": 4.44, "levels": [{"charges": "+1/0", "above_valence_edge_in_hse06_ev": 0.94, "below_conduction_edge_in_hse06_ev": 4.57, "above_valence_edge_in_r2scan_ev": 0.2, "notes_on_hse06": ["Here a carrier lies mainly on the film's atoms beyond the defect's first neighbours at charge +1, in a trap that the film has anyway or that the defect made."]}, {"charges": "0/−1", "above_valence_edge_in_hse06_ev": 4.09, "below_conduction_edge_in_hse06_ev": 1.42, "above_valence_edge_in_r2scan_ev": 3.53}, {"charges": "−1/−2", "above_valence_edge_in_hse06_ev": 5.5, "below_conduction_edge_in_hse06_ev": 0.01, "above_valence_edge_in_r2scan_ev": 4.55}], "vertical_levels": [{"from_charge": "0", "to_charge": "−1", "above_valence_edge_in_hse06_ev": 5.27, "below_conduction_edge_in_hse06_ev": 0.24}, {"from_charge": "−1", "to_charge": "0", "above_valence_edge_in_hse06_ev": 2.89, "below_conduction_edge_in_hse06_ev": 2.62}, {"from_charge": "−2", "to_charge": "−1", "above_valence_edge_in_hse06_ev": 4.35, "below_conduction_edge_in_hse06_ev": 1.16}], "u_by_charge_in_hse06_ev": {"−1": 1.41}, "states_in_hse06": [{"charge": "+1", "unpaired_electrons": 1, "carriers": "some trapped elsewhere in the film", "lowest_of_the_charges_tried_at_fermi_levels": "below 0.94 eV", "formation_energy_in_r2scan_ev": 0.8, "correction_included_in_hse06_ev": -0.04, "bonds_of_the_added_Ti": "O at 1.91, O at 1.93, O at 1.94, O at 1.94, O at 2.03, O at 2.08 Å", "atoms_with_most_spin": [{"atom": "O110", "spin": 0.82, "from_the_added_atom_angstrom": 7.1, "bonds": "Hf at 2.12, Hf at 2.18 Å"}, {"atom": "O56", "spin": 0.12, "from_the_added_atom_angstrom": 6.4, "bonds": "Al at 1.78, Al at 1.80, Hf at 2.21 Å"}], "other_minima": [{"uncorrected_energy_over_this_in_hse06_ev": 0.42, "unpaired_electrons": 1}, {"uncorrected_energy_over_this_in_hse06_ev": 0.8, "unpaired_electrons": 1, "carriers": "on or beside the defect"}], "unpaired_electrons_tried_in_either_method": [1], "starts": {"HSE06": 3, "r²SCAN": 9}, "largest_force_ev_per_angstrom": 0.04, "relaxed_positions_of_atoms_that_moved_over_0.15_angstrom": {"Hf36": [6.14, 4.91, 0.54], "O56": [5.95, 2.75, 0.97], "O57": [10.52, 11.15, 6.09], "O108": [1.35, 1.02, 7.55]}}, {"charge": "0", "unpaired_electrons": 0, "lowest_of_the_charges_tried_at_fermi_levels": "above 0.94 eV and below 4.09 eV", "formation_energy_in_r2scan_ev": 1.0, "bonds_of_the_added_Ti": "O at 1.90, O at 1.93, O at 1.94, O at 1.94, O at 2.02, O at 2.08 Å", "unpaired_electrons_tried_in_either_method": [0], "starts": {"HSE06": 1, "r²SCAN": 7}, "largest_force_ev_per_angstrom": 0.022, "relaxed_positions_of_atoms_that_moved_over_0.15_angstrom": {"O57": [10.54, 11.14, 6.09]}}, {"charge": "−1", "unpaired_electrons": 1, "carriers": "on or beside the defect", "lowest_of_the_charges_tried_at_fermi_levels": "above 4.09 eV and below 5.50 eV", "formation_energy_in_r2scan_ev": 4.54, "correction_included_in_hse06_ev": 0.33, "bonds_of_the_added_Ti": "O at 1.97, O at 2.00, O at 2.02, O at 2.07, O at 2.09, O at 2.19 Å", "atoms_with_most_spin": [{"atom": "Ti112", "spin": 0.87}], "unpaired_electrons_tried_in_either_method": [1], "starts": {"HSE06": 1, "r²SCAN": 7}, "largest_force_ev_per_angstrom": 0.028}, {"charge": "−2", "unpaired_electrons": 2, "carriers": "on or beside the defect", "lowest_of_the_charges_tried_at_fermi_levels": "above 5.50 eV", "formation_energy_in_r2scan_ev": 9.09, "correction_included_in_hse06_ev": 0.94, "bonds_of_the_added_Ti": "O at 2.05, O at 2.06, O at 2.10, O at 2.17, O at 2.20, O at 2.22 Å", "atoms_with_most_spin": [{"atom": "Ti112", "spin": 1.48}], "other_minima": [{"uncorrected_energy_over_this_in_hse06_ev": 0.51, "unpaired_electrons": 0}], "unpaired_electrons_tried_in_either_method": [0, 2], "starts": {"HSE06": 2, "r²SCAN": 11}, "largest_force_ev_per_angstrom": 0.023, "relaxed_positions_of_atoms_that_moved_over_0.15_angstrom": {"Al11": [7.5, 8.42, 3.98], "Hf30": [9.51, 9.53, 5.99], "Hf39": [1.56, 1.75, 5.72], "O51": [7.16, 10.76, 6.04], "O54": [8.41, 1.49, 7.12], "O57": [10.68, 11.13, 5.88], "O108": [1.55, 0.9, 7.57]}}]}